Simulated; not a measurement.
{"material": "amorphous SiO₂/largely crystalline HfO₂ with an oxide layer of 50% P and 50% V, at 10.9×10¹⁴ cations/cm²", "family": "thinner and thicker dipole layers between amorphous silica and largely crystalline hafnia", "design": {"dopant": "P", "codopant": "V", "share": 50, "cations": 12}, "added_cations_1e14_per_cm2": {"P": 5.44, "V": 5.44}, "method": "Learned potentials made this structure. NEP89 quenched the two films, and PET-MAD relaxed them, and then, with every mass set to 25 u, melted the middle of the stack at 5000 K, held it at 3200 K for 4.5 ps, cooled it to 1400 K in 9 ps and then to 100 K, and relaxed it. r²SCAN at 500 eV (PAW, Γ point, dipole correction) then relaxed it for up to 12 steps, towards 0.12 eV/Å. Atoms tagged 0 stayed where the potentials put them, and those tagged 2 moved as one body. The undoped stacks' and crystalline oxides' values were calculated beforehand in the DFT code, with the same PAW files. A threshold shift is the vacuum step of a blank, which is the same stack with a layer of HfO₂, less this stack's. In trials with P alone, at eight cations a cell, no chain of bonds joined the silica to the hafnia in 3 of 16 cells. The shift of such a cell is that of two separate faces with the oxide between them, and not of a bonded gate stack. The blank's layer has as many cations as this one. What HSE06 adds to the blank is taken from a blank with eight. No cell was tested for whether bonds still join the silica to the hafnia.", "check_against_measurements": "At this dose the method failed its check. With La, Al and Y, mean shifts from the blank were 0.37 V off, where predicting no shift gives 0.29, though the three came out in the measured order. From the stack with no layer, which wasn't the check's zero, they were 0.20 V off. The measured values were interpolated or scaled from other doses, and the other elements and quantities are unchecked at this one. No measured shift was compared for P. No measured shift was compared for V.", "limits": "There is no silicon channel, gate metal or fixed charge, and the layer was put at the interface by hand. The potentials have no explicit long-range electrostatics. PET-MAD's energies favour large dipoles more than r²SCAN's do, so it probably exaggerates differences between layers. The slab's free faces can set its gap. The melt's height is fixed by an assumed volume for each oxide, which the added thickness mostly repeats.", "note": "This is one small glass. Its step scatters from glass to glass by 0.6 to 1.2 V, depending on the layer, so only the mean of many is a prediction. A state's shares are as the DFT code divides it among the atoms, and another division would give other shares.", "zero_of_the_shifts": "The blank only adds HfO₂ to HfO₂, which should shift nothing, yet its vacuum step lies 0.41 ± 0.05 V from that of the stack with no layer, for an unknown cause. So the zero of these shifts is unsure by about that much, and those from the blank were mostly more negative than the measured ones.", "r2SCAN": {"vacuum_step_hafnia_less_silica_eV": -0.371, "slab_gap_eV": 0.972, "highest_filled_state_shares": {"O": 0.96, "Si": 0.0, "Hf": 0.04, "V": 0.0, "P": 0.0}, "lowest_empty_state_shares": {"O": 0.26, "Si": 0.01, "Hf": 0.0, "V": 0.72, "P": 0.01}, "threshold_shift_V": -1.237, "largest_force_left_eV_per_angstrom": 0.102, "dopants": {"P": {"effective_coordination_number": 3.9, "oxygen_bond_angstrom": 1.537, "share_of_its_oxygens_on_Si": 0.09, "share_of_its_oxygens_on_Hf": 0.7}, "V": {"effective_coordination_number": 3.8, "oxygen_bond_angstrom": 1.713, "share_of_its_oxygens_on_Si": 0.29, "share_of_its_oxygens_on_Hf": 0.33}}, "Si_O_Si_bridges": 43, "oxygens_on_one_Si": 10, "O_O_bonds": 0}, "structure_from_the_learned_potentials": {"cell_angstrom": [10.5, 10.5, 32.0], "elements": "O Si O O O O Si O O O Si O O O Si O O Si O Si O Si O O O Si O Si Si O Si Si O O O O Si O O O O O Si O O O O O Si Si Si Si O O O O O O O O Si O O Si Si Si O O Si O Si O Hf O O O Hf Hf Hf O O O Hf Hf O O O Hf Hf O O Hf O O O O Hf O O Hf Hf Hf O O O O O O Hf O Hf O O O O O Hf O Hf Hf O Hf O Hf O O O O O O Hf O Hf O O O O O Hf Hf O O O O V O O O V V P O O O O O P P O O O V O O O V O P O O O O O O O P P O O O O O O V O O", "tags": "101011110110010110111010100010111101110000100001001010100100000101101100222222211122122112121111122112221122211121212121212121212211221212111211111111111111111111111111111111111111111111", "positions_angstrom": [[7.165, 2.159, 13.774], [9.276, 6.598, 8.832], [2.773, 9.26, 11.502], [2.996, 5.014, 5.114], [8.042, 3.719, 10.186], [7.121, 7.912, 12.315], [6.964, 2.461, 15.351], [8.52, 9.544, 13.835], [1.563, 6.036, 6.845], [8.724, 6.202, 10.298], [9.818, 0.528, 11.226], [9.256, 2.443, 7.399], [2.486, 1.594, 8.839], [6.678, 10.466, 12.387], [8.118, 1.306, 7.288], [8.586, 1.546, 11.169], [2.644, 5.192, 10.841], [5.619, 5.34, 8.386], [5.251, 8.825, 10.793], [3.727, 8.83, 10.24], [0.006, 4.529, 11.196], [3.418, 9.474, 7.368], [10.039, 4.09, 14.461], [8.483, 7.932, 8.313], [4.685, 1.449, 13.484], [4.455, 5.193, 5.817], [5.246, 6.572, 5.455], [1.819, 4.564, 6.182], [6.129, 1.455, 12.687], [4.248, 5.209, 7.475], [4.132, 1.812, 15.017], [1.228, 2.255, 9.584], [1.959, 4.397, 13.142], [6.695, 6.28, 17.177], [0.328, 7.123, 8.778], [4.723, 6.559, 11.99], [7.854, 9.356, 12.364], [1.769, 2.771, 11.015], [0.644, 3.569, 8.686], [4.739, 2.2, 7.532], [10.146, 8.079, 6.404], [4.772, 8.794, 6.793], [5.514, 7.97, 12.152], [6.522, 4.073, 7.866], [7.016, 1.912, 6.254], [3.622, 9.763, 8.971], [6.17, 6.789, 7.913], [6.137, 2.144, 11.184], [5.922, 2.996, 6.775], [5.887, 7.631, 6.54], [7.464, 2.169, 10.187], [8.675, 8.676, 6.888], [2.54, 7.397, 13.786], [8.685, 10.321, 6.936], [0.242, 0.974, 9.964], [0.257, 4.085, 6.079], [2.465, 3.141, 6.703], [0.459, 8.736, 14.038], [2.119, 8.528, 7.222], [7.323, 1.287, 8.703], [10.026, 3.853, 7.532], [3.101, 0.407, 6.636], [5.366, 3.873, 5.515], [3.975, 6.031, 10.634], [0.922, 7.451, 7.284], [8.915, 4.79, 11.077], [8.423, 4.861, 12.655], [9.201, 5.213, 7.933], [1.556, 4.263, 11.592], [5.183, 5.218, 9.913], [3.167, 1.871, 7.383], [7.318, 8.254, 6.05], [9.72, 2.469, 25.356], [8.365, 9.472, 26.816], [3.114, 5.968, 26.826], [8.364, 5.968, 26.818], [9.732, 5.967, 25.349], [7.063, 4.216, 26.455], [9.732, 9.47, 25.348], [1.438, 4.109, 20.438], [1.6, 0.895, 17.077], [6.239, 5.928, 19.636], [1.818, 7.718, 26.456], [7.07, 7.719, 26.447], [1.81, 5.536, 22.878], [8.306, 0.732, 24.866], [5.915, 2.47, 26.884], [8.451, 0.78, 22.739], [8.924, 7.72, 22.696], [3.056, 4.211, 24.875], [9.552, 2.498, 23.173], [1.81, 0.72, 26.463], [1.41, 3.751, 17.786], [2.326, 6.056, 18.784], [9.37, 5.819, 23.22], [7.989, 4.485, 18.423], [2.902, 7.852, 19.428], [0.662, 2.469, 26.886], [5.585, 4.216, 25.071], [2.986, 4.211, 19.054], [2.588, 3.743, 22.445], [4.48, 5.969, 25.354], [0.336, 4.216, 25.073], [5.924, 5.974, 26.876], [0.517, 7.497, 21.757], [7.082, 2.348, 22.721], [3.069, 7.721, 24.872], [5.584, 0.723, 25.072], [4.468, 2.47, 25.363], [2.547, 9.115, 21.259], [2.524, 0.49, 20.644], [4.387, 6.2, 23.226], [5.926, 9.467, 26.877], [4.711, 0.562, 21.284], [5.595, 7.72, 25.06], [3.548, 6.783, 20.991], [7.063, 0.721, 26.455], [6.519, 4.623, 21.774], [4.48, 9.47, 25.355], [2.582, 7.281, 22.715], [3.106, 2.472, 26.844], [5.528, 6.516, 21.636], [8.307, 4.21, 24.867], [8.336, 4.09, 22.815], [0.673, 5.972, 26.88], [2.056, 1.863, 21.935], [3.114, 9.472, 26.828], [4.279, 2.776, 23.212], [0.336, 0.723, 25.072], [3.055, 0.732, 24.877], [1.076, 3.511, 15.797], [6.515, 2.834, 19.836], [1.812, 4.216, 26.462], [8.357, 2.47, 26.835], [8.846, 4.189, 20.81], [0.347, 7.719, 25.063], [3.983, 3.908, 20.915], [8.32, 7.721, 24.862], [5.421, 2.572, 21.655], [10.466, 4.462, 19.151], [9.488, 9.588, 23.237], [0.672, 9.466, 26.879], [4.505, 9.315, 23.151], [9.881, 10.458, 15.906], [8.173, 5.314, 16.528], [0.019, 0.603, 12.713], [3.145, 9.811, 18.704], [4.179, 5.36, 14.506], [3.068, 0.706, 17.65], [2.659, 5.681, 14.214], [10.392, 7.658, 20.325], [9.744, 5.289, 17.053], [4.796, 8.778, 13.386], [9.137, 0.506, 18.183], [7.092, 7.256, 22.443], [7.658, 3.79, 15.937], [9.2, 1.067, 16.702], [9.43, 5.349, 13.806], [9.923, 2.359, 16.511], [9.078, 8.366, 20.676], [5.407, 2.655, 15.637], [7.32, 4.293, 19.927], [5.396, 8.621, 20.924], [3.461, 7.299, 9.765], [1.811, 5.35, 15.664], [3.047, 8.974, 13.258], [0.646, 0.466, 19.795], [5.351, 9.738, 21.956], [6.761, 10.179, 22.379], [2.573, 10.195, 14.173], [4.699, 7.383, 18.305], [9.026, 9.573, 11.239], [7.714, 1.239, 16.24], [10.374, 6.363, 13.33], [2.724, 2.601, 15.128], [5.534, 6.132, 18.205], [9.8, 1.095, 19.553], [4.113, 0.662, 16.216], [0.857, 8.29, 19.342], [9.984, 6.294, 19.758], [8.41, 5.98, 14.901], [9.871, 2.548, 19.218], [3.252, 1.925, 18.962], [10.147, 10.053, 14.13], [8.85, 0.822, 20.698], [4.738, 4.842, 18.026]]}, "structure_after_r2SCAN": {"cell_angstrom": [10.5, 10.5, 32.0], "elements": "O Si O O O O Si O O O Si O O O Si O O Si O Si O Si O O O Si O Si Si O Si Si O O O O Si O O O O O Si O O O O O Si Si Si Si O O O O O O O O Si O O Si Si Si O O Si O Si O Hf O O O Hf Hf Hf O O O Hf Hf O O O Hf Hf O O Hf O O O O Hf O O Hf Hf Hf O O O O O O Hf O Hf O O O O O Hf O Hf Hf O Hf O Hf O O O O O O Hf O Hf O O O O O Hf Hf O O O O V O O O V V P O O O O O P P O O O V O O O V O P O O O O O O O P P O O O O O O V O O", "tags": "101011110110010110111010100010111101110000100001001010100100000101101100222222211122122112121111122112221122211121212121212121212211221212111211111111111111111111111111111111111111111111", "positions_angstrom": [[7.212, 2.058, 13.646], [9.276, 6.598, 8.832], [2.736, 9.15, 11.494], [2.996, 5.014, 5.114], [8.057, 3.696, 10.16], [7.064, 7.816, 12.225], [7.008, 2.394, 15.21], [8.623, 9.365, 13.615], [1.563, 6.036, 6.845], [8.71, 6.195, 10.284], [9.792, 0.425, 11.066], [9.256, 2.443, 7.399], [2.486, 1.594, 8.839], [6.689, 10.378, 12.286], [8.118, 1.306, 7.288], [8.621, 1.512, 11.127], [2.646, 5.043, 10.63], [5.619, 5.34, 8.386], [5.213, 8.747, 10.74], [3.685, 8.778, 10.211], [0.021, 4.534, 11.124], [3.418, 9.474, 7.368], [10.152, 4.092, 14.322], [8.483, 7.932, 8.313], [4.712, 1.377, 13.383], [4.455, 5.193, 5.817], [5.246, 6.572, 5.455], [1.819, 4.564, 6.182], [6.152, 1.368, 12.594], [4.248, 5.209, 7.475], [4.178, 1.781, 14.903], [1.19, 2.214, 9.551], [2.074, 4.446, 13.009], [6.663, 6.208, 16.914], [0.328, 7.123, 8.778], [4.579, 6.536, 11.966], [7.838, 9.245, 12.203], [1.664, 2.673, 11.027], [0.644, 3.569, 8.686], [4.739, 2.2, 7.532], [10.146, 8.079, 6.404], [4.772, 8.794, 6.793], [5.456, 7.911, 12.112], [6.522, 4.073, 7.866], [7.016, 1.912, 6.254], [3.622, 9.763, 8.971], [6.17, 6.789, 7.913], [6.145, 2.09, 11.117], [5.922, 2.996, 6.775], [5.887, 7.631, 6.54], [7.487, 2.15, 10.166], [8.675, 8.676, 6.888], [2.643, 7.352, 13.913], [8.685, 10.321, 6.936], [0.195, 0.911, 9.801], [0.257, 4.085, 6.079], [2.465, 3.141, 6.703], [0.569, 8.607, 13.909], [2.119, 8.528, 7.222], [7.323, 1.287, 8.703], [10.026, 3.853, 7.532], [3.101, 0.407, 6.636], [5.366, 3.873, 5.515], [3.923, 5.987, 10.566], [0.922, 7.451, 7.284], [8.928, 4.772, 11.04], [8.451, 4.818, 12.612], [9.201, 5.213, 7.933], [1.563, 4.216, 11.505], [5.209, 5.233, 9.915], [3.167, 1.871, 7.383], [7.318, 8.254, 6.05], [9.733, 2.403, 25.105], [8.378, 9.407, 26.565], [3.127, 5.903, 26.575], [8.378, 5.903, 26.567], [9.746, 5.902, 25.098], [7.076, 4.15, 26.204], [9.745, 9.404, 25.096], [1.446, 4.096, 20.298], [1.655, 0.944, 16.925], [6.203, 5.886, 19.389], [1.831, 7.653, 26.205], [7.083, 7.654, 26.196], [1.816, 5.53, 22.699], [8.319, 0.667, 24.615], [5.928, 2.405, 26.633], [8.436, 0.716, 22.503], [8.93, 7.66, 22.44], [3.069, 4.146, 24.624], [9.546, 2.434, 22.921], [1.823, 0.655, 26.212], [1.443, 3.65, 17.674], [2.303, 6.006, 18.595], [9.364, 5.758, 22.969], [7.924, 4.495, 18.195], [2.893, 7.807, 19.198], [0.675, 2.403, 26.634], [5.598, 4.151, 24.82], [3.008, 4.184, 18.903], [2.622, 3.74, 22.301], [4.493, 5.904, 25.102], [0.35, 4.151, 24.822], [5.938, 5.908, 26.625], [0.505, 7.425, 21.483], [7.074, 2.298, 22.456], [3.082, 7.655, 24.621], [5.597, 0.657, 24.82], [4.481, 2.405, 25.112], [2.507, 9.078, 21.082], [2.51, 0.454, 20.494], [4.396, 6.135, 22.979], [5.939, 9.402, 26.626], [4.694, 0.509, 21.064], [5.608, 7.655, 24.808], [3.538, 6.759, 20.758], [7.076, 0.656, 26.204], [6.536, 4.583, 21.522], [4.493, 9.405, 25.104], [2.58, 7.267, 22.496], [3.119, 2.406, 26.593], [5.514, 6.466, 21.391], [8.32, 4.144, 24.616], [8.345, 4.026, 22.579], [0.686, 5.907, 26.629], [2.096, 1.869, 21.744], [3.127, 9.406, 26.576], [4.315, 2.715, 22.987], [0.349, 0.658, 24.821], [3.068, 0.667, 24.626], [1.119, 3.448, 15.714], [6.515, 2.799, 19.596], [1.825, 4.15, 26.211], [8.37, 2.405, 26.584], [8.854, 4.157, 20.572], [0.36, 7.654, 24.812], [4.014, 3.928, 20.74], [8.333, 7.656, 24.611], [5.407, 2.508, 21.417], [10.494, 4.424, 19.024], [9.484, 9.529, 22.984], [0.685, 9.401, 26.628], [4.522, 9.221, 22.894], [9.881, 10.343, 15.708], [8.215, 5.226, 16.4], [0.07, 0.396, 12.506], [3.138, 9.797, 18.541], [4.322, 5.272, 14.484], [3.116, 0.7, 17.516], [2.804, 5.609, 14.189], [10.381, 7.64, 20.059], [9.805, 5.07, 16.905], [4.774, 8.771, 13.329], [9.192, 0.411, 17.979], [7.098, 7.226, 22.144], [7.74, 3.736, 15.708], [9.233, 0.97, 16.506], [9.5, 5.346, 13.709], [9.953, 2.252, 16.269], [9.082, 8.363, 20.412], [5.46, 2.618, 15.51], [7.298, 4.259, 19.719], [5.367, 8.582, 20.638], [3.405, 7.259, 9.7], [1.922, 5.264, 15.608], [3.015, 8.919, 13.262], [0.653, 0.492, 19.614], [5.349, 9.672, 21.694], [6.754, 10.116, 22.112], [2.551, 10.171, 14.145], [4.671, 7.333, 18.033], [8.944, 9.505, 11.018], [7.736, 1.166, 16.094], [10.4, 6.359, 13.153], [2.781, 2.583, 14.985], [5.513, 6.081, 17.954], [9.793, 1.074, 19.34], [4.161, 0.623, 16.086], [0.859, 8.282, 19.094], [9.957, 6.288, 19.465], [8.523, 5.982, 14.813], [9.82, 2.518, 18.952], [3.311, 1.907, 18.826], [10.224, 9.91, 13.957], [8.83, 0.786, 20.465], [4.706, 4.793, 17.794]]}, "run_times": ["melt and quench of 2 cells with the learned potential PET-MAD, 64 runs (186 atoms): 2,482 to 6,458 s each on 4 vCPUs (AMD EPYC, Intel Xeon).", "r²SCAN relaxation, 127 runs (186 atoms): 178 to 1,046 s each on 16 vCPUs (AMD EPYC, Intel Xeon).", "HSE06 single point, 4 runs (186 atoms): 775 to 1,343 s each on 16 vCPUs (AMD EPYC, Intel Xeon)."]}